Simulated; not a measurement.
{"material": "amorphous SiO₂/largely crystalline HfO₂ with an oxide layer of 75% Po and 25% Ta", "family": "dipole layers between amorphous silica and largely crystalline hafnia", "design": {"dopant": "Po", "codopant": "Ta", "share": 25}, "added_cations_1e14_per_cm2": {"Po": 5.44, "Ta": 1.81}, "method": "Learned potentials made this structure. NEP89 quenched the two films, and PET-MAD relaxed them, and then, with every mass set to 25 u, melted the middle of the stack at 5000 K, held it at 3200 K for 4.5 ps, cooled it to 1400 K in 9 ps and then to 100 K, and relaxed it. r²SCAN at 500 eV (PAW, Γ point, dipole correction) then relaxed it for up to 12 steps, towards 0.12 eV/Å. Atoms tagged 0 stayed where the potentials put them, and those tagged 2 moved as one body. The undoped stacks' and crystalline oxides' values were calculated beforehand in the DFT code, with the same PAW files. A threshold shift is the vacuum step of a blank, which is the same stack with a layer of HfO₂, less this stack's.", "check_against_measurements": "This method missed its check: for six elements, differences between mean shifts were 0.32 V off, where 0.25 was allowed and predicting no change gives 0.44. That supports a large change's direction, and not its size. The other quantities are unchecked. No measured shift was compared for Po.", "limits": "There is no silicon channel, gate metal or fixed charge, and the layer was put at the interface by hand. The potentials have no explicit long-range electrostatics. PET-MAD's energies favour large dipoles more than r²SCAN's do, so it probably exaggerates differences between layers. The slab's free faces can set its gap. The melt's height is fixed by an assumed volume for each oxide, which the added thickness mostly repeats.", "note": "This is one small glass. Its step scatters from glass to glass by 0.6 to 1.2 V, depending on the layer, so only the mean of many is a prediction. A state's shares are as the DFT code divides it among the atoms, and another division would give other shares.", "zero_of_the_shifts": "The blank only adds HfO₂ to HfO₂, which should shift nothing, yet its vacuum step lies 0.26 ± 0.05 V from that of the stack with no layer, for an unknown cause. So the zero of these shifts is unsure by about that much, and those from the blank were mostly more negative than the measured ones.", "threshold_shift_of_all_cells_V": {"mean": -0.857, "standard_error": 0.063, "cells": 126, "mean_from_the_stack_with_no_layer": -0.587}, "r2SCAN": {"vacuum_step_hafnia_less_silica_eV": -0.83, "slab_gap_eV": 3.254, "highest_filled_state_shares": {"O": 0.94, "Si": 0.02, "Hf": 0.02, "Po": 0.01, "Ta": 0.0}, "lowest_empty_state_shares": {"O": 0.47, "Si": 0.03, "Hf": 0.01, "Po": 0.48, "Ta": 0.01}, "threshold_shift_V": -0.593, "largest_force_left_eV_per_angstrom": 0.421, "dopants": {"Po": {"effective_coordination_number": 3.78, "oxygen_bond_angstrom": 2.089, "share_of_its_oxygens_on_Si": 0.61, "share_of_its_oxygens_on_Hf": 0.22}, "Ta": {"effective_coordination_number": 5.07, "oxygen_bond_angstrom": 1.945, "share_of_its_oxygens_on_Si": 0.3, "share_of_its_oxygens_on_Hf": 0.4}}, "Si_O_Si_bridges": 38, "oxygens_on_one_Si": 20, "O_O_bonds": 0}, "structure_from_the_learned_potentials": {"cell_angstrom": [10.5, 10.5, 30.0], "elements": "O O Si O O O O O O Si Si O Si Si Si O O O Si O O O Si O O O Si Si O O Si O O O Si O Si O O Si O O O O O Si O Si O Si Si O O Si Si Si O O O O O Si O O O O Si Si O O O O Hf Hf O Hf O O Hf O Hf O O Hf Hf O Hf O Hf O O O O O O Hf O O O O O Hf O Hf O O Hf Hf O O Hf O O O O O O O O O Hf O O O O Hf O O Hf Hf Hf O O Hf O Hf Hf O O O O O Hf O O O O O O O O Po O O Ta Po O O O Po Ta O O Po Po O O O Po", "tags": "1000010001111101010001000001111010010001110111011001110010010001001010101112121211112221212222111111221111212121222121221211221211112222222211221111111111111111111111111", "positions_angstrom": [[1.45, 3.886, 9.873], [2.27, 1.735, 8.576], [4.449, 5.534, 6.378], [8.019, 7.15, 5.386], [8.524, 3.012, 6.61], [8.849, 5.154, 14.872], [5.318, 6.712, 5.638], [0.569, 9.319, 8.826], [6.514, 10.289, 7.876], [4.154, 9.426, 10.2], [3.476, 6.788, 11.711], [5.621, 8.862, 9.793], [8.808, 3.925, 15.917], [4.035, 1.491, 12.081], [6.81, 8.898, 8.694], [9.433, 0.969, 17.111], [5.598, 1.404, 6.013], [8.32, 9.028, 9.32], [6.651, 0.181, 6.278], [6.735, 7.722, 7.584], [9.37, 0.597, 8.03], [2.876, 2.126, 11.118], [8.494, 4.187, 7.723], [1.124, 5.967, 8.501], [9.398, 8.479, 7.077], [2.342, 7.92, 7.355], [1.857, 1.486, 6.988], [9.447, 2.744, 10.213], [4.225, 10.498, 11.402], [3.783, 9.782, 16.523], [6.04, 3.264, 16.999], [7.057, 4.287, 8.423], [6.968, 0.812, 14.038], [2.818, 5.676, 6.284], [5.484, 4.293, 8.768], [3.227, 3.036, 20.355], [4.62, 2.615, 6.511], [8.17, 0.663, 5.841], [8.886, 5.684, 7.307], [6.169, 5.429, 11.454], [3.399, 8.186, 10.91], [8.102, 7.658, 14.411], [1.88, 10.378, 6.756], [8.101, 1.909, 10.552], [7.329, 4.249, 16.676], [1.348, 5.458, 10.006], [4.791, 5.529, 7.974], [0.758, 4.969, 17.23], [6.93, 4.657, 12.68], [1.972, 9.331, 7.99], [1.638, 6.504, 7.035], [5.441, 3.329, 18.505], [9.49, 3.794, 11.526], [9.52, 8.443, 14.583], [9.27, 1.555, 6.706], [6.573, 7.714, 5.964], [2.774, 5.763, 10.713], [0.367, 1.914, 6.429], [4.869, 4.063, 5.779], [5.403, 4.522, 10.354], [4.868, 2.918, 8.112], [9.285, 6.987, 6.424], [3.149, 9.836, 8.982], [10.168, 8.287, 13.038], [9.59, 3.572, 8.751], [6.321, 9.27, 5.491], [1.759, 2.331, 9.99], [9.541, 9.507, 8.333], [8.567, 2.529, 15.124], [3.066, 2.214, 6.191], [0.266, 1.767, 10.367], [0.346, 6.641, 6.033], [4.847, 4.313, 20.432], [8.309, 4.146, 20.507], [10.017, 8.325, 20.808], [3.045, 0.626, 23.077], [6.489, 0.349, 21.0], [8.295, 9.718, 22.598], [4.811, 9.569, 20.444], [6.544, 7.313, 24.611], [9.929, 1.536, 19.128], [1.198, 7.909, 19.004], [6.642, 1.761, 17.003], [6.604, 1.612, 19.316], [10.045, 5.874, 23.088], [3.041, 4.5, 24.562], [8.298, 3.209, 24.184], [4.979, 3.688, 15.811], [4.796, 8.461, 24.182], [6.486, 8.321, 20.714], [1.296, 6.99, 22.796], [4.794, 1.744, 22.791], [4.795, 6.992, 22.793], [3.043, 9.75, 24.545], [5.044, 8.358, 18.63], [8.277, 9.411, 20.529], [8.308, 8.078, 18.946], [3.106, 1.934, 17.076], [1.165, 2.626, 18.973], [10.035, 3.048, 20.753], [10.043, 7.312, 24.611], [3.045, 5.873, 23.088], [4.79, 5.797, 19.035], [1.318, 4.062, 20.477], [3.551, 1.578, 13.597], [10.172, 5.571, 20.854], [6.544, 5.876, 23.085], [2.864, 1.466, 19.062], [10.049, 2.059, 24.605], [8.147, 0.285, 19.131], [8.295, 8.464, 24.183], [8.301, 2.78, 18.991], [8.3, 4.468, 22.605], [1.299, 1.744, 22.786], [1.29, 9.716, 22.598], [10.092, 0.349, 20.864], [6.547, 9.756, 24.554], [6.49, 3.055, 20.782], [4.8, 9.717, 22.599], [10.05, 4.502, 24.562], [1.271, 9.387, 20.486], [3.045, 2.056, 24.611], [6.51, 5.613, 20.966], [9.197, 9.99, 14.875], [4.79, 4.466, 22.606], [4.794, 3.209, 24.186], [10.332, 6.263, 17.372], [6.545, 4.503, 24.556], [3.03, 6.838, 19.11], [6.608, 6.878, 19.248], [9.887, 6.868, 19.247], [2.979, 5.559, 20.901], [8.294, 6.993, 22.794], [10.047, 0.625, 23.078], [6.545, 2.062, 24.607], [1.295, 8.46, 24.183], [6.545, 0.627, 23.08], [3.047, 7.31, 24.614], [10.044, 9.754, 24.553], [8.296, 1.744, 22.792], [8.217, 5.563, 19.102], [4.785, 0.594, 19.06], [1.298, 3.208, 24.184], [1.295, 4.464, 22.603], [1.96, 4.668, 16.182], [2.524, 7.112, 13.006], [6.56, 7.003, 17.085], [5.308, 7.806, 15.032], [2.947, 7.35, 17.08], [2.982, 0.322, 20.916], [5.483, 2.219, 11.869], [1.605, 8.951, 12.779], [10.106, 3.802, 16.904], [2.099, 9.573, 14.564], [8.087, 0.72, 15.869], [3.067, 2.98, 15.414], [6.825, 9.814, 16.484], [0.17, 6.164, 10.878], [1.327, 0.106, 18.855], [7.346, 2.233, 12.674], [5.312, 8.752, 16.679], [3.158, 8.312, 20.505], [0.193, 7.91, 15.528], [6.788, 6.276, 15.191], [1.756, 8.939, 16.61], [1.559, 5.169, 18.731], [7.498, 6.224, 10.849], [4.988, 6.368, 12.083], [9.078, 5.693, 12.148]]}, "structure_after_r2SCAN": {"cell_angstrom": [10.5, 10.5, 30.0], "elements": "O O Si O O O O O O Si Si O Si Si Si O O O Si O O O Si O O O Si Si O O Si O O O Si O Si O O Si O O O O O Si O Si O Si Si O O Si Si Si O O O O O Si O O O O Si Si O O O O Hf Hf O Hf O O Hf O Hf O O Hf Hf O Hf O Hf O O O O O O Hf O O O O O Hf O Hf O O Hf Hf O O Hf O O O O O O O O O Hf O O O O Hf O O Hf Hf Hf O O Hf O Hf Hf O O O O O Hf O O O O O O O O Po O O Ta Po O O O Po Ta O O Po Po O O O Po", "tags": "1000010001111101010001000001111010010001110111011001110010010001001010101112121211112221212222111111221111212121222121221211221211112222222211221111111111111111111111111", "positions_angstrom": [[1.415, 3.809, 9.837], [2.27, 1.735, 8.576], [4.449, 5.534, 6.378], [8.019, 7.15, 5.386], [8.524, 3.012, 6.61], [9.192, 4.789, 14.112], [5.318, 6.712, 5.638], [0.569, 9.319, 8.826], [6.514, 10.289, 7.876], [4.119, 9.316, 10.179], [3.398, 6.73, 11.662], [5.641, 8.902, 9.813], [8.758, 3.755, 15.258], [3.964, 1.316, 12.004], [6.81, 8.898, 8.694], [9.181, 0.863, 16.575], [5.598, 1.404, 6.013], [8.323, 9.024, 9.319], [6.651, 0.181, 6.278], [6.735, 7.722, 7.584], [9.37, 0.597, 8.03], [2.695, 1.933, 11.18], [8.494, 4.187, 7.723], [1.124, 5.967, 8.501], [9.398, 8.479, 7.077], [2.342, 7.92, 7.355], [1.857, 1.486, 6.988], [9.39, 2.69, 10.15], [3.963, 10.234, 11.508], [3.475, 9.936, 15.971], [5.959, 3.356, 16.425], [7.057, 4.287, 8.423], [6.777, 0.635, 13.574], [2.818, 5.676, 6.284], [5.484, 4.293, 8.768], [2.958, 3.008, 19.746], [4.62, 2.615, 6.511], [8.17, 0.663, 5.841], [8.886, 5.684, 7.307], [6.056, 5.343, 11.476], [3.388, 7.947, 10.612], [7.958, 7.294, 14.166], [1.88, 10.378, 6.756], [8.049, 1.808, 10.344], [7.291, 4.25, 15.948], [1.347, 5.382, 9.993], [4.791, 5.529, 7.974], [0.477, 4.872, 16.653], [6.647, 4.45, 12.691], [1.972, 9.331, 7.99], [1.638, 6.504, 7.035], [5.335, 3.458, 17.916], [9.329, 3.716, 11.445], [9.286, 8.254, 14.278], [9.27, 1.555, 6.706], [6.573, 7.714, 5.964], [2.755, 5.564, 10.785], [0.367, 1.914, 6.429], [4.869, 4.063, 5.779], [5.308, 4.473, 10.338], [4.868, 2.918, 8.112], [9.285, 6.987, 6.424], [3.149, 9.836, 8.982], [9.92, 8.072, 12.732], [9.59, 3.572, 8.751], [6.321, 9.27, 5.491], [1.685, 2.256, 9.986], [9.541, 9.507, 8.333], [8.379, 2.345, 14.552], [3.066, 2.214, 6.191], [0.191, 1.697, 10.324], [0.346, 6.641, 6.033], [4.556, 4.282, 19.875], [7.977, 4.104, 19.944], [9.723, 8.248, 20.19], [2.726, 0.549, 22.501], [6.174, 0.296, 20.414], [7.976, 9.641, 22.022], [4.513, 9.559, 19.903], [6.225, 7.236, 24.035], [9.57, 1.517, 18.527], [0.843, 7.864, 18.292], [6.395, 1.795, 16.403], [6.295, 1.592, 18.742], [9.726, 5.796, 22.512], [2.722, 4.422, 23.986], [7.979, 3.132, 23.608], [4.851, 3.892, 15.314], [4.477, 8.384, 23.606], [6.195, 8.26, 20.23], [0.977, 6.913, 22.22], [4.475, 1.667, 22.215], [4.476, 6.915, 22.217], [2.724, 9.673, 23.969], [4.902, 8.497, 18.136], [7.966, 9.352, 19.954], [7.974, 8.043, 18.356], [2.887, 2.087, 16.553], [0.859, 2.496, 18.479], [9.685, 2.986, 20.196], [9.724, 7.235, 24.035], [2.726, 5.796, 22.512], [4.434, 5.842, 18.529], [0.978, 3.968, 19.937], [3.737, 1.57, 13.563], [9.859, 5.499, 20.243], [6.225, 5.799, 22.509], [2.602, 1.439, 18.477], [9.73, 1.982, 24.029], [7.821, 0.265, 18.582], [7.976, 8.386, 23.607], [7.992, 2.775, 18.388], [7.981, 4.391, 22.029], [0.98, 1.666, 22.21], [0.972, 9.638, 22.022], [9.835, 0.274, 20.219], [6.228, 9.678, 23.978], [6.174, 2.989, 20.232], [4.482, 9.639, 22.023], [9.731, 4.425, 23.986], [0.959, 9.331, 19.893], [2.726, 1.979, 24.035], [6.193, 5.549, 20.399], [8.844, 9.768, 14.472], [4.472, 4.389, 22.03], [4.476, 3.132, 23.61], [9.911, 6.049, 16.811], [6.227, 4.425, 23.98], [2.623, 6.713, 18.602], [6.27, 6.867, 18.734], [9.522, 6.79, 18.642], [2.621, 5.492, 20.342], [7.975, 6.915, 22.218], [9.728, 0.547, 22.502], [6.226, 1.985, 24.031], [0.976, 8.382, 23.606], [6.226, 0.55, 22.503], [2.729, 7.233, 24.038], [9.726, 9.676, 23.977], [7.978, 1.666, 22.215], [7.852, 5.535, 18.548], [4.501, 0.618, 18.496], [0.979, 3.131, 23.608], [0.976, 4.387, 22.027], [1.707, 4.753, 15.621], [2.413, 7.221, 12.867], [6.057, 6.901, 16.591], [4.964, 7.847, 14.496], [2.884, 7.518, 16.649], [2.662, 0.269, 20.324], [5.357, 1.934, 11.433], [1.282, 8.86, 12.36], [9.967, 3.579, 16.352], [1.554, 9.775, 14.029], [7.765, 0.581, 15.366], [2.95, 3.114, 14.914], [6.452, 9.769, 16.019], [0.206, 6.073, 10.891], [1.193, -0.05, 18.167], [7.168, 2.159, 12.321], [4.875, 8.782, 16.216], [2.825, 8.254, 19.881], [-0.008, 7.853, 15.238], [6.236, 6.303, 14.71], [1.488, 9.005, 16.225], [1.234, 5.072, 18.169], [7.336, 6.167, 10.931], [4.878, 6.29, 12.148], [9.071, 5.613, 12.147]]}, "run_times": ["melt and quench of 2 cells with the learned potential PET-MAD, 64 runs (169 atoms): 2,143 to 4,948 s each on 4 vCPUs (AMD EPYC, Intel Xeon).", "r²SCAN relaxation, 128 runs (169 atoms): 543 to 2,041 s each on 16 vCPUs (AMD EPYC, Intel Xeon).", "HSE06 single point, 4 runs (169 atoms): 779 to 1,603 s each on 16 vCPUs (AMD EPYC)."]}